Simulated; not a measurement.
{"formula": "Na2LiFeN2", "space_group": "Ibam", "property": "Bader charges", "method": {"name": "r²SCAN+rVV10, with Bader's analysis of the density", "program": "our DFT code", "known_error": "In our tests on over 100 crystals, our DFT code's and VASP's mean charges of an element differed by 0.01 e in the median, and by about 0.3 e at most, in perchlorates, where our DFT code's match a calculation with all the electrons."}, "notes": ["A Bader charge is not an oxidation state: in a salt it's usually smaller, and in an alloy it also counts how the atoms share the space.", "Our own script averages the atoms' charges, and gives any maximum of the density on a bond between two like atoms of a non-metal or metalloid to those atoms.", "Electrons between the atoms, as in an electride, count as an atom's unless the density has a maximum there.", "The remaining notes are on the crystal's structure and ground state.", "Without a U, r²SCAN+rVV10 may turn an insulating nitride with moments into a metal: in our tests HSE06 opened a gap of over 0.3 eV in 12 of 40 such metals.", "r²SCAN+rVV10 can give a metal moments that are too large, or that the real one lacks, and can choose the wrong order."], "values": {"mean_charges_e": {"Na": 0.62, "Li": 0.85, "Fe": 1.12, "N": -1.6}, "mean_basin_volumes_Å3": {"Na": 20.5, "Li": 2.8, "Fe": 9.4, "N": 20.7}}, "structure": {"cell": {"a": 4.887, "b": 16.429, "c": 4.708}, "sites": [["Na", "8j", 0.2557, 0.3577, 0], ["Li", "4a", 0, 0, 0.25], ["Fe", "4b", 0.5, 0, 0.25], ["N", "8j", 0.2255, 0.5579, 0]], "relaxed_in": "r²SCAN+rVV10", "starting_structure": "a calculated one from the Alexandria database"}, "ground_state": {"method": "r²SCAN+rVV10", "program": "our DFT code", "energy_above_hull_meV_per_atom": 53, "magnetic_order": "antiferromagnetic"}, "run_times": {"this_property": ["Our DFT code, r²SCAN+rVV10 single point with Bader charges (24 atoms, 288 k-points, spin-polarised): 1.8 min on 16 vCPUs (Intel Xeon)."]}}